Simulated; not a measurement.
{"formula": "MgWO4", "space_group": "P2/c", "property": "point defect", "of": {"defect": "Fe on Mg's site"}, "method": {"name": "r²SCAN supercell at one k-point, searched from several starting structures in PBEsol, relaxed in VASP, given its energies by single points in our DFT code, corrected for its size, and set against HSE06's band edges", "program": "VASP 6.6.1 for the supercells' structures, with our DFT code for their energies, our DFT code for the band edges and the permittivity, and pydefect 0.10.1 for the correction", "known_error": "Twenty-nine levels of Ti to Cu, nearly all in tetrahedral semiconductors, were 0.2 eV from measured ones on average, but both in gaps of over 3.5 eV were 0.8 too high; formation energies were 0.5 eV off for Schottky and Frenkel pairs, nearly all in halides, and a like calculation of neutral oxygen vacancies was 0.8 eV off. All those tests but the oxygen vacancies' had VASP's energies for the supercells, and not our DFT code's. The cells weren't relaxed again in our DFT code, which would usually change the energies only slightly. A capture's relaxation and emission peak are more sensitive to that."}, "notes": ["Charges from +4 to −2 were calculated, in a supercell of 96 atoms whose images lie 11.0 Å apart. There, at one mean-value k-point, away from Γ, VASP relaxed 34 defect structures with PBEsol, and then, with r²SCAN, the best at each charge that the defect held. A relaxation stops, often at its first step in the second functional, once it is predicted to gain under 4 meV more in the first or 8 meV in the second, and that gain is counted. One that runs out of steps may have up to 50 meV left. The size correction (after Kumagai and Oba) uses a static permittivity of 10.9 to 18.2 by axis.", "Where Fe has a partly filled d or f shell, its levels are less sure, since r²SCAN misplaces such a shell.", "The remaining notes are on the crystal's structure and ground state.", "In a wide-gap oxide of Ti, V, Nb, Ta, Mo or W, the gap in r²SCAN is typically 0 to 15% below the measured edge of absorption, by our tests."], "caution": "Some of these results are doubtful; see the notes after them.", "values": {"host_band_gap_eV": 4.85, "stable_charges": [3, 2, 1, 0], "further_charges_may_be_stable": true, "transition_levels": [{"charges": "+3/+2", "above_valence_band_eV": 0.84, "below_conduction_band_eV": 4.01}, {"charges": "+2/+1", "above_valence_band_eV": 0.85, "below_conduction_band_eV": 3.99}, {"charges": "+1/0", "above_valence_band_eV": 3.19, "below_conduction_band_eV": 1.66}], "formation_energy_with_fermi_level_at_valence_band_top_eV": {"+3": -4.9, "+2": -4.06, "+1": -3.21, "0": -0.02}, "formation_energy_with_fermi_level_in_mid_gap_eV": -0.79, "growth_for_these_energies": {"favours_the_defect": "most", "chemical_potentials_from_elements_at_0_K_eV": {"Fe": 0.0, "Mg": -3.7}, "in_equilibrium_with": ["elemental Fe", "solid Fe₃O₄ from the Materials Project", "solid W₁₇O₄₇ from the Materials Project"]}, "unpaired_electrons": {"+3": 3, "+2": 4, "+1": 5, "0": 4}, "capture_of_a_carrier": {"charge_before": 0, "captures": "hole", "zero_phonon_line_eV": 3.19, "relaxation_energy_eV": 0.64, "mean_phonon_energy_meV": 84, "huang_rhys_factor": 7.6, "classical_barrier_to_nonradiative_capture_eV": 2.55, "emission_peak_if_radiative_eV": 2.55, "emission_width_at_300_K_eV": 0.57}}, "structure": {"cell": {"a": 4.685, "b": 5.687, "c": 4.923, "beta": 90.5}, "sites": [["Mg", "2e", 0, 0.1713, 0.25], ["W", "2f", 0.5, 0.6827, 0.25], ["O", "4g", 0.243, 0.1229, 0.5995], ["O", "4g", 0.284, 0.3926, 0.0633]], "relaxed_in": "r²SCAN", "starting_structure": "a measured one from the Crystallography Open Database"}, "ground_state": {"method": "r²SCAN", "program": "our DFT code", "energy_above_hull_meV_per_atom": 0, "magnetic_order": "none"}, "notes_on_the_results": {"notes": ["Aligned by the mean electrostatic potential, HSE06's valence-band top lies 0.75 eV below r²SCAN's, and its conduction-band bottom 0.42 eV above r²SCAN's, whose gap is 3.67 eV with the supercell's settings. These values leave out spin–orbit coupling, which narrows the ground state's gap by 0.02 eV. Unless it is said below, a deep level stays put while those edges move, so its depth changes by that edge's shift.", "The formation energies and levels are from single points in our DFT code with r²SCAN, at the same k-point, on the structures that VASP relaxed: the perfect cell's and the defect's at charges of +4, +3, +2, +1, 0, −1 and −2. The elements' energies are our DFT code's too, as the chemical potentials are. The structures, the spins, the orbitals that decide which states count and the relaxation that follows a capture are VASP's. So are r²SCAN's own gap and band edges above, and the energy by which the perfect crystal traps a carrier, which therefore compares only roughly with the energies here.", "At a charge of 0, with four unpaired electrons and 92% of the atoms' spin on one Fe, it has 6 O at 2.04 to 2.14 Å, where Mg had 6 O at 2.05 to 2.16 Å. At a charge of −1, with three unpaired electrons and 79% of the atoms' spin on one Fe, it has 6 O at 2.05 to 2.10 Å, where Mg had 6 O at 2.05 to 2.16 Å. At a charge of +1, with five unpaired electrons and 85% of the atoms' spin on one Fe, it has 6 O at 1.95 to 2.14 Å, where Mg had 6 O at 2.05 to 2.16 Å. At a charge of +2, with four unpaired electrons and 87% of the atoms' spin on one Fe, it has 6 O at 1.86 to 2.16 Å, where Mg had 6 O at 2.05 to 2.16 Å. At a charge of +3, with three unpaired electrons and 81% of the atoms' spin on one Fe, it has 6 O at 1.80 to 1.99 Å, where Mg had 6 O at 2.05 to 2.16 Å.", "At a charge of 0 the defect can capture a hole from the valence-band top, which frees 3.19 eV. The atoms then move, by 1.2 amu^½ Å in mass-weighted distance, and give 0.64 eV to phonons, so the emission peaks at 2.55 eV. Of that relaxation, 0.31 eV is the correction for the cell's size, mostly for the ions' polarisation beyond it. The motion and its forces are only those within the cell. By the forces that set off that motion, the phonons' mean energy is 84 meV, and so the Huang–Rhys factor is 7.6. That makes the band 0.54 eV wide at half its height in the cold, and 0.57 eV at 300 K. The two states' parabolas cross 2.5 eV up, which is the classical barrier to capture without light. Any error in HSE06's gap passes into these energies. Stiff modes rule the phonons' mean energy, so the Huang–Rhys factor is a lower bound. This isn't the light of a transition within Fe's own d or f shells, which wasn't calculated. The hole is taken from its band's edge, though by this method it first traps itself in this crystal, by 0.71 eV, which would lower the zero-phonon line by as much. In our tests in GaN, this method's emission peaks were 0.15 to 0.9 eV too low.", "At a charge of −1, but for the move of the conduction-band bottom to HSE06's, electrons are bound hardly more deeply than in the perfect crystal, if at all, and may lie on the host. So that charge isn't counted. Whether a charge more negative than 0 is stable isn't known, since that turns on an energy that this method can't give.", "These numbers aren't settled, and are only for information. With the Fermi level at the valence-band top, the formation energy came out at 4.68 eV at a charge of −1 and 10.18 eV at −2. Counted from the valence-band top, the runs put the level (0/−1) at 4.70 eV.", "With the Fermi level at the valence-band top, the formation energy is −3.45 eV at a charge of +4. By these runs that charge is never stable, and in a larger cell the defect may not keep it.", "O₂ is taken as no richer than at 1000 K and 1 bar, and all else is at 0 K. With the Fermi level less than 3.21 eV above the valence-band top its energy is below zero, so it would form until it had pushed the Fermi level back. When neutral it costs about nothing, so it mixes freely with the host.", "By this method, the last hole at a charge of +3 and +2 is bound hardly more deeply, if at all, than one that traps itself in the perfect crystal, which gains 0.71 eV with its self-interaction avoided. So it may belong or pass to the host, and those charges may not be stable. The charge +2 is stable by only 0.01 eV, which is within this method's error, so it may not be stable at all. An electron that might trap itself beside it wasn't sought. Only the nearest neighbours are listed, so longer bonds may be left out. In such a compound of W, HSE06's gap may be too wide as well as too narrow, and the levels' depths err with it. The edges' error also passes into the formation energies of charged states, and of those with a shallow or localised carrier.", "The remaining notes are on the crystal's structure and ground state.", "Only estimates put some other structures of this formula higher, so one may still be lower. They rest partly on a stored DFT result in our DFT code's r²SCAN, and partly on a structure that a learned potential relaxed, and DFT didn't."]}, "run_times": {"this_property": ["Our DFT code, r²SCAN single point, 9 runs: from 5 s (12 atoms, 72 k-points) to 5.1 min (96 atoms, 1 k-point, spin-polarised, charged cell) on 4 vCPUs, summing to 18 min.", "Our DFT code, HSE06 single point with band energies (12 atoms, 48 k-points, bands at 4 k-points): 36 s on 16 vCPUs (AMD EPYC).", "Our DFT code, r²SCAN single point with band energies (12 atoms, 160 k-points, bands at 4 k-points): 8 s on 4 vCPUs (AMD EPYC).", "Our DFT code, r²SCAN DFPT Γ-point phonons, permittivity and Born charges with their ground state (12 atoms, 72 k-points, further k-points of its own for the field's response): 18 s on 16 vCPUs (AMD EPYC).", "pydefect, finite-size charge corrections, 39 runs: 2 to 3 s each on 4 vCPUs (AMD EPYC), summing to 1.7 min.", "Its runs, timed or not, include those on the perfect crystal, and any on an element, but not those behind its hull of competing phases."]}}